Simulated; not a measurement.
{"formula": "CaEu2I6", "space_group": "P-31m", "property": "band gap", "method": {"name": "HSE06, without phonons or spin–orbit coupling, but for the values that name the coupling", "program": "our DFT code", "known_error": "In our tests on three rock-salt chalcogenides of divalent europium, HSE06's gap was 1 to 1.5 eV narrower than the measured one, and we have no test on its other compounds."}, "notes": ["The least direct gap is taken within one spin.", "With divalent europium this gap depends on the code: VASP's is usually about 0.3 eV narrower than our DFT code's.", "That is with the moments along c, and is only an estimate, since a magnet's band edges may be other states in the two methods.", "The remaining notes are on the crystal's structure and ground state.", "r²SCAN can make the volume of a compound of divalent Eu 5% too small.", "r²SCAN puts europium's filled 4f states too high, so the real gap may be much wider than r²SCAN's.", "r²SCAN+rVV10 can choose the wrong magnetic order, or give one to a crystal that really has none."], "caution": "The crystal's structure or ground state is in some doubt; see the notes after the results.", "structure": {"cell": {"a": 7.933, "c": 7.059}, "sites": [["Ca", "1a", 0, 0, 0], ["Eu", "2d", "1/3", "2/3", 0.5], ["I", "6k", 0.3327, 0, 0.2398]], "relaxed_in": "r²SCAN+rVV10", "starting_structure": "a calculated one from the Alexandria database"}, "values": {"band_gap_eV": 3.25, "gap_type": "indirect", "valence_top_at": "Γ", "conduction_bottom_at": "M", "least_direct_gap_eV": 3.35, "least_direct_gap_at": "M", "band_gap_with_spin_orbit_eV": 2.99}, "ground_state": {"method": "r²SCAN+rVV10", "program": "our DFT code", "energy_above_hull_meV_per_atom": 45, "band_gap_eV": 1.23, "band_gap_with_spin_orbit_eV": 0.96, "magnetic_order": "ferromagnetic", "kind_of_order_is_decided_in_this_method": false}, "notes_on_the_results": {"notes": ["Both edges belong to the majority spin.", "The gap with spin–orbit coupling is HSE06's, less the 0.26 eV that the coupling takes from the gap in r²SCAN+rVV10 on this structure.", "The remaining notes are on the crystal's structure and ground state.", "Another structure of this formula, one built by analogy in space group P2_1/c, lies 31 meV per atom below the crystal.", "The magnetic order is undecided, since the lowest states are too close to rank with confidence.", "The gap depends on the order: in r²SCAN+rVV10 and on the same k-points, another state, with opposed spins and no net moment, has a gap that is 0.11 eV wider."]}, "run_times": {"this_property": ["Our DFT code, HSE06 single point with band energies, 2 runs (9 atoms, 3×3×3 k-mesh, spin-polarised): 73 s (bands at 1 k-point) and 81 s (bands at 4 k-points) on 16 vCPUs (Intel Xeon)."]}}